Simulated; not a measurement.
{"formula": "NaAuGe", "space_group": "Imm2", "property": "Bader charges", "method": {"name": "r²SCAN, with Bader's analysis of the density", "program": "our DFT code", "known_error": "In our tests on over 100 crystals, our DFT code's and VASP's mean charges of an element differed by 0.01 e in the median, and by about 0.3 e at most, in perchlorates, where our DFT code's match a calculation with all the electrons."}, "notes": ["A Bader charge is not an oxidation state: in a salt it's usually smaller, and in an alloy it also counts how the atoms share the space.", "Our own script averages the atoms' charges, and gives any maximum of the density on a bond between two like atoms of a non-metal or metalloid to those atoms.", "Electrons between the atoms, as in an electride, count as an atom's unless the density has a maximum there.", "The values leave out spin–orbit coupling."], "caution": "The crystal's structure or ground state is in some doubt; see the notes after the results.", "structure": {"cell": {"a": 4.429, "b": 7.237, "c": 7.54}, "sites": [["Na", "2a", 0, 0, 0], ["Na", "2b", 0, 0.5, 0.1224], ["Au", "4d", 0, 0.2055, 0.4051], ["Ge", "4d", 0, 0.3239, 0.7286]], "relaxed_in": "r²SCAN", "starting_structure": "a measured one from the Crystallography Open Database"}, "values": {"mean_charges_e": {"Na": 0.83, "Au": -0.8, "Ge": -0.03}, "mean_basin_volumes_Å3": {"Na": 8.9, "Au": 29.2, "Ge": 22.3}}, "ground_state": {"method": "r²SCAN", "program": "our DFT code", "energy_above_hull_meV_per_atom": 0, "magnetic_order": "none"}, "notes_on_the_results": {"notes": ["The remaining notes are on the crystal's structure and ground state.", "Learned potentials relaxed some other structures of this formula and put them higher, and DFT didn't calculate them, so one may still be lower."]}, "run_times": {"this_property": ["Our DFT code, r²SCAN single point with Bader charges (6 atoms, 768 k-points): 15 s on 4 vCPUs (AMD EPYC)."]}}